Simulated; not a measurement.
{"fragment": "CH2", "formula": "CH2", "face": "hexagonal MoSi₂(10-11)", "about": "Part of a network of reactions for the thermal atomic layer deposition of MoSi2 on itself. The slab was cut from the crystal at rev-vdW-DF2's lattice (a = 4.612, c = 6.600 Å), and is 6.8 Å thick, with its lowest 45% of atoms held and Si outermost. In rev-vdW-DF2 it had the lowest surface energy, by only 0.7%, of 24 endings of 6 low-index faces that aren't polar, each in its smallest cell, at chemical potentials midway between those of the film's equilibria with its two neighbouring solids. In rev-vdW-DF2's tests of this slab with Cl, CO and an adatom, a finer k-mesh than the energies' moved an energy of adsorption by up to 0.02 eV (1.5%), a wider cell (where the site was the same) by 0.02 eV (1.3%), and more held layers by 0.03 eV (2.0%), where the percentages are of those energies' mean size. The solid MoSi2 of a cycle's reactions is the usual form, against which this one's static energy is +0.028 eV an atom in rev-vdW-DF2. The film is taken to be this form of the crystal, though it may grow in another, or be amorphous.", "method": "Plane-wave PAW DFT. rev-vdW-DF2 made the structures and vibrations, from starts that learned potentials proposed, and r²SCAN+rVV10, optB88-vdW and RPBE are single points on those structures. optB88-vdW is close kin to rev-vdW-DF2, so their agreement shows little, and RPBE has no dispersion, so it binds large fragments too weakly. A star marks what is adsorbed. Each fragment is alone in its cell on a clean face, where a film that grows is crowded and rough. Energies are electronic, with no zero-point energy unless they say so. The slab is Mo18Si42, with its lowest 27 atoms held, in a cell of 1.07 nm² by 22.5 Å, with a dipole correction. Its k-mesh is 2×2 shifted for structures and 3×3 for energies, which are extrapolated from a Gaussian smearing of 0.2 eV. Each energy had a search for lower electronic states. rev-vdW-DF2's also tested for a magnet, and the other methods have spin only where it found one. Free molecules and solids were relaxed in rev-vdW-DF2 too, in cells and meshes of their own, and each method has one cutoff for them and the slab. Atoms count as bonded within 1.22 times the sum of their covalent radii plus 0.1 Å, and hollows of different stacking aren't told apart. Wavenumbers are with the slab held still, so by the reduced mass the stretch of a bond to one of its atoms is too low, by up to about half where that atom is much the lighter.", "search": "The learned potential PET-MAD relaxed 32 starts, which were made by docking it at random sites. It then tried 16 changes to the lowest. Another learned potential relaxed 96 more starts. DFT relaxed 4 of the proposed structures.", "known_errors": ["Against 9 binding energies of H, O and small molecules on Ru, Rh and Ir, derived from measurements, the mean absolute error was 0.33 eV (29% of the mean size) in rev-vdW-DF2, 0.49 (43%) in r²SCAN+rVV10, 0.33 (29%) in optB88-vdW and 0.29 (25%) in RPBE. In rev-vdW-DF2, all of them were too strong. RPBE's error is mostly that of NH₃ and two alkanes, which it binds too weakly or not at all. In rev-vdW-DF2, 7 differences between them of over 0.2 eV (0.61 on average) were 25% off, and 100% had the right sign. So rev-vdW-DF2 missed our pass mark (0.2 eV and 25%, with differences under 50% off and 85% right in sign). Trends between faces are barely tested. No measured case had a halogen, a precursor or a large ligand, or was on Mo or a compound.", "A random 75 early fragments were searched again, about three times as hard and from another seed. In rev-vdW-DF2 that found a state over 0.1 eV lower (3% of a mean formation energy) in 6 of them, by at most 0.8 eV. The larger ones among them had had about 50 to 65 starts on PET-MAD, where later ones have 112."], "formation_energy_eV": {"reaction": "CH4(g) → CH2* + H2(g)", "rev-vdW-DF2": 0.38, "r²SCAN+rVV10": 0.34, "optB88-vdW": 0.39, "RPBE": 0.69, "range": "0.35 eV, 78% of their mean size (0.05 eV without RPBE)", "signs": "agree"}, "in_rev-vdW-DF2": {"bonded": "C to 2 Si", "bonds_to_the_slab_Å": {"C1–Si(s)": [1.89, 1.95]}, "own_bonds_Å": {"C1–H2": 1.1, "C1–H3": 1.1}, "bader_charge_e": -1.23, "bader_charges_e": {"C1": -1.32, "H2": 0.05, "H3": 0.05}, "work_function_eV": {"clean": 5.07, "with_it": 4.78}, "largest_move_of_a_slab_atom_Å": 0.13, "wavenumbers_cm-1": "192 425 578 646 801 879 1333 2977 3046", "poses_and_their_eV_above_it_on_the_structures_mesh": [["C to 2 Si", 0.0], ["C to 1 Mo and 1 Si", 0.23], ["C to 2 Si", 0.31], ["C to 1 Mo and 2 Si", 0.42]], "structure_Å": "C1 0.00 0.00 1.36; H2 0.55 0.63 2.07; H3 -0.66 -0.71 1.88; Si(s) -0.79 0.98 -0.05; Si(s) 1.12 -0.87 0.03"}, "run_times": ["a search for a fragment's poses with the learned potential PET-MAD (63 atoms): 88 s on 16 vCPUs (Intel Xeon).", "relaxations with a learned potential, and not DFT (63 atoms): 7 s on one shared H100.", "rev-vdW-DF2 relaxation of a slab, 5 runs (60 to 63 atoms): 35 to 165 s each on 16 vCPUs (AMD EPYC, Intel Xeon).", "rev-vdW-DF2 single point on a slab, with a search for lower electronic states, 3 runs (60 to 63 atoms): 17 to 262 s each on 16 vCPUs (AMD EPYC).", "r²SCAN+rVV10 single point on a slab, with a search for lower electronic states, 2 runs (60 to 63 atoms): 61 to 72 s each on 16 vCPUs (AMD EPYC).", "optB88-vdW single point on a slab, with a search for lower electronic states, 2 runs (60 to 63 atoms): 21 to 101 s each on 16 vCPUs (AMD EPYC, Intel Xeon).", "RPBE single point on a slab, with a search for lower electronic states, 2 runs (60 to 63 atoms): 20 to 34 s each on 16 vCPUs (AMD EPYC, Intel Xeon).", "rev-vdW-DF2 force constants of an adsorbate by finite differences in the DFT code (63 atoms): 145 s on 16 vCPUs (AMD EPYC)."]}